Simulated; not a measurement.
{"formula": "V2O4(SO4)", "space_group": "Pnma", "property": "relaxed structure and formation energy", "method": {"name": "r²SCAN+rVV10", "program": "dft", "known_error": "On layered crystals in our tests, it missed measured formation enthalpies by 0.08 eV per atom and volumes by 1.9% on average. Its competing phases and elements may have used any of our builds. Put on one zero, their energies agreed within 0.13 meV per atom in nine of ten, but about one magnetic run in fifty ended in another state."}, "notes": ["The hull is built from a list of measured and predicted phases of these elements, in the same method. Most of those were relaxed by a learned potential and then loosely by DFT, which in a few left the potential's cell as it was.", "In our tests the cohesive energies of 22 transition metals missed by 0.4 eV per atom on average, and a compound carries its elements' errors in proportion.", "A label such as O1 counts that element's sites, in the structure's order.", "The formation energy is relative to bcc V, orthorhombic S₈ and O₂ molecules.", "The gap in r²SCAN+rVV10 is typically 20 to 30% too narrow, by our tests."], "caution": "Some of these results are doubtful; see the notes after them.", "values": {"formation_energy_eV_per_atom": -2.004, "energy_above_hull_meV_per_atom": 84, "cohesive_energy_eV_per_atom": 5.25, "band_gap_eV": 1.38, "gap_is_direct": true, "least_direct_gap_eV": 1.38, "density_g_per_cm3": 2.98, "volume_Å3_per_atom": 13.25, "magnetic_order": "none", "dimensions_of_bonding": 3, "is_polar": false, "nearest_neighbours_Å": {"S–O": 1.42, "V–O": 1.62}, "neighbours": {"V": "5 O (4 at 1.62 to 1.82 and 1 at 2.19 Å) [distorted VO₅ trigonal bipyramid]", "S": "4 O (1 at 1.42, 1 at 1.44 and 2 at 1.56 Å)", "O1 and O2": "1 S at 1.42 to 1.44 Å", "O3": "2 V at 1.72 and 1.80 Å (167° apart)", "O4": "1 S at 1.56 Å and 1 V at 1.82 Å (S–O–V 141°)", "O5": "2 V at 1.62 and 2.19 Å (100° apart)"}, "shortest_distances_of_other_pairs_Å": {"V–V": 2.95}, "lowest_mixture_of_other_formulas": [{"formula": "V2O3(SO4)2", "space_group": "P2_1/c", "share_of_atoms": 0.682, "formation_energy_eV_per_atom": -1.893, "structure_is_from": "the Materials Project"}, {"formula": "V2O5", "space_group": "P4/n", "share_of_atoms": 0.318, "formation_energy_eV_per_atom": -2.507, "structure_is_from": "our own calculations"}], "energy_above_that_mixture_meV_per_atom": 84}, "structure": {"cell": {"a": 5.312, "b": 12.616, "c": 8.699}, "sites": [["V", "8d", 0.1661, 0.0442, 0.1196], ["S", "4c", 0.454, 0.25, 0.003], ["O", "4c", 0.0921, 0.25, 0.3549], ["O", "4c", 0.5824, 0.25, 0.8599], ["O", "8d", 0.0687, 0.5358, 0.7322], ["O", "8d", 0.2371, 0.6564, 0.5023], ["O", "8d", 0.1753, 0.5634, 0.0186]], "relaxed_in": "r²SCAN+rVV10", "before_relaxation": {"source": "a calculated one from the Alexandria database", "space_group": "Pnma", "cell": {"a": 5.881, "b": 13.733, "c": 10.053}, "sites": [["V", "8d", 0.237, 0.0497, 0.1501], ["S", "4c", 0.4268, 0.25, 0.0261], ["O", "4c", 0.1045, 0.25, 0.3755], ["O", "4c", 0.479, 0.25, 0.8876], ["O", "8d", 0.0241, 0.5425, 0.7566], ["O", "8d", 0.2418, 0.6634, 0.5553], ["O", "8d", 0.2458, 0.5393, 0.0461]]}}, "notes_on_the_results": {"notes": ["DFT reaches this structure both by itself and after a learned potential has taken the relaxation's first steps. No distortion of lower symmetry was looked for, except any that an order of spins or orbitals brings, so the crystal may be unstable against one.", "The crystal's relaxation moved far from the starting structure.", "Through its 5 O, V shares an edge with 1 V, and corners with 2 V (V–O–V 167°) and 1 S. Through its 4 O, S shares corners with 2 V.", "The crystal's strongest bonds, judged by their lengths, formed chains before its relaxation, and now form a three-dimensional network. A bond that joins them, V–O, has shortened from 3.46 to 2.19 Å.", "The V₂O₅ in the mixture lies 13 meV per atom below a measured form, which is in space group Pmmn (COD 2020756).", "No moments survive from a start with parallel spins.", "The band gap is direct, at Γ."]}, "run_times": {"relaxation_and_ground_state": ["The learned potential PET-OMat, first guess at the structure, which DFT may not use (44 atoms): 16 s on 4 vCPUs (AMD EPYC).", "r²SCAN+rVV10 single point, 3 runs (44 atoms): from 15 s to 16 s (both of those: 12 k-points, spin-polarised) on 16 vCPUs (AMD EPYC), summing to 46 s.", "r²SCAN+rVV10 relaxation, 4 runs (44 atoms): from 8 s (12 k-points, 2 steps) to 45 s (12 k-points, 18 steps) on 16 vCPUs (AMD EPYC), summing to 1.8 min.", "r²SCAN+rVV10 single point with band energies, 2 runs (44 atoms, 24 k-points): 9 s (bands at 4 k-points) and 25 s (bands at 42 k-points) on 16 vCPUs (AMD EPYC).", "Together these used 51 vCPU-minutes."]}}